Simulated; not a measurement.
{"formula": "CaMg2SbAs", "space_group": "P3m1", "property": "band gap", "method": {"name": "HSE06, without phonons or spin–orbit coupling, but for the values that name the coupling", "program": "dft", "known_error": "In our tests on 150 semiconductors to which it gave 1 to 4 eV, HSE06 missed the measured gap by 0.3 eV on average, and was up to about 1 eV too narrow in ionic ones."}, "notes": ["The change that spin–orbit coupling makes to the gap is from HSE06 made self-consistent with it.", "In our tests on 16 gaps under 4 eV, HSE06 with the coupling was 0.2 eV narrower than measured on average, and it can be 1 eV narrower in an ionic crystal."], "structure": {"cell": {"a": 4.494, "c": 7.31}, "sites": [["Ca", "1a", 0, 0, 0], ["Mg", "1b", "1/3", "2/3", 0.3447], ["Mg", "1c", "2/3", "1/3", 0.6075], ["Sb", "1b", "1/3", "2/3", 0.7442], ["As", "1c", "2/3", "1/3", 0.2387]], "relaxed_in": "r²SCAN+rVV10", "starting_structure": "a calculated one from the Open Quantum Materials Database"}, "values": {"band_gap_eV": 1.56, "gap_type": "indirect", "valence_top_at": "Γ", "conduction_bottom_at": "M", "least_direct_gap_eV": 1.72, "least_direct_gap_at": "Γ", "band_gap_with_spin_orbit_eV": 1.36, "least_direct_gap_with_spin_orbit_eV": 1.52}, "ground_state": {"method": "r²SCAN+rVV10", "program": "dft", "energy_above_hull_meV_per_atom": 24, "band_gap_eV": 1.34, "band_gap_with_spin_orbit_eV": 1.16, "magnetic_order": "none"}, "run_times": {"this_property": ["HSE06 single point, 2 runs (5 atoms): 7 s (36 k-points) and 8 s (144 k-points) on 16 vCPUs (AMD EPYC).", "HSE06+SOC single point (5 atoms, 36 k-points): 26 s on 16 vCPUs (AMD EPYC).", "Together these used 11 vCPU-minutes."]}}